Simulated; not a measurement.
{"formula": "Ru2Si3", "space_group": "P-4c2", "property": "phonon spectrum", "method": {"name": "harmonic phonons by finite displacements in r²SCAN", "program": "The DFT code for the forces and phonopy 4.13 for the interpolation, with our own scripts for the force constants and sums", "known_error": "In our tests of r²SCAN on insulators without moments, the highest optical frequency at Γ, without any longitudinal shift, was typically 1.3% from the measured one (91 crystals) and the entropy at 298 K 1.2% (62), with nine in ten within about 6 and 4%, but one soft polar mode was 30% too low."}, "notes": ["The force constants are from frozen waves at 6 distinct wavevectors, on a superlattice that is at least 11 Å across.", "The LO–TO splitting is from Born charges and ε∞ found by perturbation theory with r²SCAN.", "The sums over the modes are given whether or not the crystal survives to each temperature, and leave out anharmonicity and thermal expansion.", "An instability between the calculated wavevectors could be missed, as could a weak one to a uniform strain.", "The Debye temperature is that of a Debye spectrum with the same mean frequency, and can lie far from the usual one, which rests on the sound waves.", "The dispersion's lines are in the reciprocal axes of the conventional cell, and run from Γ up to the wave that doubles the primitive cell. A point with * is interpolated, which is least sure for the lowest branches, and can make a real mode imaginary. At ζ = 0 the longitudinal modes have their shift for that direction.", "The remaining notes are on the crystal's structure and ground state.", "A real form can lie above another if it is made at high pressure or temperature. DFT can also misrank two forms, as r²SCAN puts rutile above anatase, and hcp Co above bcc.", "In an intermetallic compound, boride, carbide or silicide of a transition metal, the gap in r²SCAN can be too wide as well as too narrow."], "caution": "Some of these results are doubtful; see the notes after them.", "values": {"has_imaginary_modes": null, "highest_frequency_cm-1": 529, "optical_frequencies_at_gamma_cm-1": [65, 65, 84, 89, 89, 134, 148, 148, 149, 153, 153, 170, 170, 187, 188, 198, 209, 215, 215, 218, 221, 229, 229, 230, 241, 241, 244, 259, 259, 267, 270, 270, 275, 286, 297, 297, 304, 304, 304, 315, 315, 328, 340, 340, 363, 444, 444, 454, 456, 466, 466, 474, 474, 504, 504, 510, 528], "frequencies_at_zone_boundary_cm-1": {"M": [7, 72, 78, 78, 126, 146, 148, 148, 154, 159, 165, 165, 174, 184, 186, 186, 190, 194, 194, 194, 208, 212, 216, 216, 222, 224, 231, 237, 237, 241, 241, 241, 246, 248, 265, 265, 285, 285, 287, 301, 306, 328, 328, 333, 338, 358, 358, 391, 449, 452, 452, 463, 469, 478, 480, 480, 492, 495, 496, 496], "X": [26, 83, 94, 106, 110, 115, 121, 127, 129, 147, 151, 154, 164, 165, 174, 178, 193, 199, 202, 206, 210, 210, 218, 221, 230, 232, 235, 238, 238, 246, 258, 260, 261, 265, 269, 281, 282, 284, 291, 303, 309, 312, 324, 329, 331, 344, 346, 367, 450, 451, 454, 456, 471, 474, 478, 485, 496, 503, 507, 517], "A": [43, 43, 81, 81, 143, 143, 143, 143, 168, 168, 174, 174, 182, 182, 189, 189, 190, 190, 191, 191, 191, 191, 204, 204, 223, 223, 226, 226, 232, 232, 257, 257, 259, 259, 265, 265, 283, 283, 293, 293, 305, 305, 331, 331, 356, 356, 375, 375, 461, 461, 464, 464, 466, 466, 467, 467, 495, 495, 499, 499], "Z": [56, 56, 68, 68, 106, 106, 109, 109, 114, 114, 155, 155, 163, 163, 165, 165, 183, 183, 198, 198, 220, 220, 224, 224, 231, 231, 242, 242, 246, 246, 262, 262, 262, 262, 274, 274, 293, 293, 294, 294, 311, 311, 312, 312, 323, 323, 366, 366, 445, 445, 464, 464, 474, 474, 475, 475, 510, 510, 529, 529], "R": [67, 67, 90, 90, 117, 117, 128, 128, 137, 137, 138, 138, 170, 170, 182, 182, 200, 200, 202, 202, 219, 219, 219, 219, 228, 228, 232, 232, 249, 249, 259, 259, 262, 262, 270, 270, 280, 280, 290, 290, 312, 312, 332, 332, 334, 334, 357, 357, 455, 455, 458, 458, 470, 470, 476, 476, 504, 504, 507, 507]}, "dispersion_cm-1": {"(ζ, 0, 0)": {"ζ = 0": [0, 0, 0, 65, 65, 84, 89, 132, 134, 148, 148, 149, 153, 159, 170, 171, 187, 188, 197, 209, 215, 218, 220, 221, 229, 230, 238, 241, 244, 244, 259, 260, 267, 270, 271, 275, 286, 297, 297, 304, 304, 309, 315, 328, 340, 340, 351, 363, 444, 445, 454, 455, 466, 473, 474, 504, 505, 509, 510, 528], "ζ = 1/4*": [46, 58, 63, 85, 92, 94, 112, 126, 132, 141, 153, 160, 164, 164, 171, 172, 180, 187, 193, 206, 207, 216, 216, 221, 224, 236, 242, 248, 248, 251, 254, 261, 264, 266, 269, 279, 286, 287, 289, 304, 310, 311, 317, 335, 335, 336, 348, 365, 447, 448, 454, 456, 468, 474, 474, 498, 501, 505, 514, 518], "ζ = 1/2": [26, 83, 94, 106, 110, 115, 121, 127, 129, 147, 151, 154, 164, 165, 174, 178, 193, 199, 202, 206, 210, 210, 218, 221, 230, 232, 235, 238, 238, 246, 258, 260, 261, 265, 269, 281, 282, 284, 291, 303, 309, 312, 324, 329, 331, 344, 346, 367, 450, 451, 454, 456, 471, 474, 478, 485, 496, 503, 507, 517]}, "(ζ, ζ, 0)": {"ζ = 0": [0, 0, 0, 65, 65, 84, 89, 132, 134, 148, 148, 149, 153, 159, 170, 171, 187, 188, 197, 209, 215, 218, 220, 221, 229, 230, 238, 241, 244, 244, 259, 260, 267, 270, 271, 275, 286, 297, 297, 304, 304, 309, 315, 328, 340, 340, 351, 363, 444, 445, 454, 455, 466, 473, 474, 504, 505, 509, 510, 528], "ζ = 1/4*": [58, 60, 67, 91, 94, 114, 122, 141, 148, 150, 160, 161, 161, 168, 172, 174, 186, 187, 189, 199, 207, 209, 211, 224, 226, 233, 234, 244, 247, 251, 256, 257, 264, 267, 270, 273, 275, 284, 288, 304, 309, 321, 322, 331, 333, 344, 351, 374, 448, 449, 453, 458, 470, 473, 477, 495, 498, 500, 502, 516], "ζ = 1/2": [7, 72, 78, 78, 126, 146, 148, 148, 154, 159, 165, 165, 174, 184, 186, 186, 190, 194, 194, 194, 208, 212, 216, 216, 222, 224, 231, 237, 237, 241, 241, 241, 246, 248, 265, 265, 285, 285, 287, 301, 306, 328, 328, 333, 338, 358, 358, 391, 449, 452, 452, 463, 469, 478, 480, 480, 492, 495, 496, 496]}, "(0, 0, ζ)": {"ζ = 0": [0, 0, 0, 65, 65, 89, 89, 134, 148, 148, 149, 153, 153, 170, 170, 171, 187, 197, 204, 209, 215, 215, 218, 224, 229, 229, 230, 241, 241, 244, 259, 259, 270, 270, 272, 275, 286, 297, 297, 304, 304, 304, 315, 315, 328, 340, 341, 363, 444, 444, 455, 466, 466, 474, 474, 504, 504, 510, 527, 528], "ζ = 1/4*": [38, 38, 65, 67, 67, 91, 91, 131, 135, 135, 152, 152, 154, 169, 169, 171, 178, 196, 202, 207, 212, 219, 219, 226, 230, 232, 232, 243, 243, 247, 259, 259, 268, 268, 273, 275, 288, 294, 294, 302, 307, 307, 314, 314, 319, 334, 355, 367, 445, 445, 460, 465, 465, 475, 475, 492, 506, 512, 528, 528], "ζ = 1/2": [56, 56, 68, 68, 106, 106, 109, 109, 114, 114, 155, 155, 163, 163, 165, 165, 183, 183, 198, 198, 220, 220, 224, 224, 231, 231, 242, 242, 246, 246, 262, 262, 262, 262, 274, 274, 293, 293, 294, 294, 311, 311, 312, 312, 323, 323, 366, 366, 445, 445, 464, 464, 474, 474, 475, 475, 510, 510, 529, 529]}}, "density_of_states": {"bin_width_cm-1": 40, "percent_of_modes": [0, 4, 6, 10, 12, 14, 15, 9, 8, 2, 0, 12, 8, 0]}, "mean_frequency_cm-1": 271, "mean_frequency_by_element_cm-1": {"Ru": 221, "Si": 304}, "debye_temperature_of_the_mean_frequency_K": 519, "widest_gap_cm-1": 53, "branch_groups": [{"branches": 48, "range_cm-1": [0, 391], "kinetic_energy_percent": {"Si": 53, "Ru": 47}}, {"branches": 12, "range_cm-1": [444, 529], "kinetic_energy_percent": {"Si": 90, "Ru": 10}}], "zero_point_energy_meV_per_atom": 50.4, "vibrational_free_energy_meV_per_atom": {"50 K": 50, "100 K": 48, "200 K": 37, "298 K": 17, "600 K": -84, "1000 K": -275}, "vibrational_entropy_J_per_K_mol_atoms": {"50 K": 1.4, "100 K": 5.7, "200 K": 15.5, "298 K": 23.5, "600 K": 39.4, "1000 K": 51.8}, "isochoric_heat_capacity_J_per_K_mol_atoms": {"50 K": 3.2, "100 K": 9.9, "200 K": 18.1, "298 K": 21.3, "600 K": 23.9, "1000 K": 24.6}, "isochoric_specific_heat_at_298_K_J_per_g_K": 0.372, "mean_on_site_force_constant_N_per_m": {"Ru": 333, "Si": 185}, "rms_displacement_along_one_axis_at_298_K_Å": null, "rms_displacement_along_one_axis_at_0_K_Å": null, "rms_displacement_by_axis_at_298_K_Å": null}, "measured": ["Measured on Ru2Si3 (phase not stated): Debye temperature 435 K (1.5 to 5 K)."], "structure": {"cell": {"a": 5.568, "c": 8.861}, "sites": [["Ru", "2a", 0, 0, 0.25], ["Ru", "2d", 0.5, 0.5, 0], ["Ru", "4i", 0, 0.5, 0.1275], ["Si", "4e", 0.3286, 0.3286, 0.25], ["Si", "8j", 0.1443, 0.2963, 0.907]], "relaxed_in": "r²SCAN", "starting_structure": "a calculated one from the Materials Project"}, "ground_state": {"method": "r²SCAN", "program": "dft", "energy_above_hull_meV_per_atom": 27, "magnetic_order": "none"}, "notes_on_the_results": {"notes": ["The mode of 7 cm⁻¹ at M is within the calculation's noise of zero, and so might be imaginary.", "The optical frequencies at Γ are without the shift of the longitudinal modes, which takes none above the highest.", "The zone's boundary is listed only where a wave doubles the cell. The softest mode there has 97% of its kinetic energy on Si. Si moves furthest.", "A mode at Γ or on the zone's boundary is too soft, beside the calculation's noise, to be sure of its frequency or that it's real, so the displacements are unsettled and may be far off, and the sums at 50 to 200 K are less sure than the rest.", "The remaining notes are on the crystal's structure and ground state.", "The crystal lies 27 meV per atom above another structure of this formula, one from the Materials Project in space group Pbcn."]}, "run_times": {"this_property": ["r²SCAN single point (20 atoms, 256 k-points): 38 s on 4 vCPUs (AMD EPYC).", "r²SCAN single point, 74 runs: from 26 s (20 atoms, 256 k-points) to 1.9 min (40 atoms, 128 k-points) on 16 vCPUs, summing to 70 min.", "r²SCAN DFPT permittivity and Born charges with their ground state (20 atoms, 150 k-points, further k-points of its own for the field's response): 53 s on 16 vCPUs (AMD EPYC).", "phonopy, phonon spectrum and thermal properties from given force constants (20 atoms): 3 s on 4 vCPUs (AMD EPYC).", "phonopy, phonon density of states from given force constants (20 atoms): 2 s on 4 vCPUs (AMD EPYC).", "phonopy, phonon dispersion from given force constants (20 atoms): 1 s on 4 vCPUs (AMD EPYC).", "Together these used 19 vCPU-hours."]}}